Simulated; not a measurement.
{"formula": "SrCa", "space_group": "Pmma", "property": "relaxed structure and formation energy", "method": {"name": "r²SCAN", "program": "dft", "known_error": "On alloys and other crystals with few anions or none in our tests, it missed measured formation enthalpies by 0.05 eV per atom and volumes by 1.5% on average. Its competing phases and elements may have used any of our builds. Put on one zero, their energies agreed within 0.13 meV per atom in nine of ten, but about one magnetic run in fifty ended in another state."}, "notes": ["A learned potential took the relaxation's first steps, and DFT finished it. No distortion of lower symmetry was looked for, except any that an order of spins or orbitals brings, so the crystal may be unstable against one.", "The hull is built from a list of measured and predicted phases of these elements, in the same method. Most of those were relaxed by a learned potential and then loosely by DFT, which in a few left the potential's cell as it was.", "The states at the Fermi level are averaged over about 0.1 eV.", "The formation energy is relative to fcc Sr (ferromagnetic in r²SCAN, unlike the real metal; the moments lower that metal by about 8 meV per Sr atom) and fcc Ca."], "caution": "Some of these results are doubtful; see the notes after them.", "values": {"formation_energy_eV_per_atom": -0.015, "energy_above_hull_meV_per_atom": 0, "cohesive_energy_eV_per_atom": 1.95, "band_gap_eV": 0.0, "states_at_fermi_level_per_eV_per_atom": 0.47, "unenhanced_sommerfeld_coefficient_mJ_per_K2_per_mol_of_atoms": 1.11, "density_g_per_cm3": 2.14, "volume_Å3_per_atom": 49.53, "magnetic_order": "ferrimagnetic", "kind_of_order_is_decided_in_this_method": false, "net_moment_μB_per_formula_unit": 0.01, "dimensions_of_bonding": 3, "is_polar": false, "nearest_neighbours_Å": {"Sr–Ca": 4.07}, "neighbours": {"Sr": "8 Ca (2 at 4.07, 4 at 4.11 and 2 at 4.18 Å) and 4 Sr (2 at 4.13 and 2 at 4.16 Å) [anticuboctahedron]", "Ca": "8 Sr (2 at 4.07, 4 at 4.11 and 2 at 4.18 Å) and 4 Ca (2 at 4.09 and 2 at 4.13 Å) [anticuboctahedron]"}, "lowest_mixture_of_other_formulas": [{"formula": "Sr2Ca", "space_group": "P-3m1", "share_of_atoms": 0.75, "formation_energy_eV_per_atom": -0.01, "structure_is_from": "our own calculations"}, {"formula": "Ca", "share_of_atoms": 0.25}], "energy_above_that_mixture_meV_per_atom": -7}, "structure": {"cell": {"a": 6.711, "b": 4.132, "c": 7.144}, "sites": [["Sr", "2e", 0.25, 0, 0.1717], ["Ca", "2f", 0.25, 0.5, 0.6633]], "relaxed_in": "r²SCAN", "before_relaxation": {"source": "a calculated one from the Alexandria database", "space_group": "Pmma", "cell": {"a": 6.732, "b": 4.098, "c": 7.011}, "sites": [["Sr", "2e", 0.25, 0, 0.173], ["Ca", "2f", 0.25, 0.5, 0.6654]]}}, "notes_on_the_results": {"notes": ["Another structure of this formula, one built by analogy in space group Cm, lies 43 meV per atom above the crystal.", "The magnetic order is undecided, since a rougher run with opposed spins, which are slight within the atomic spheres, ended near or below parallel spins and wasn't followed up. DFT often gives a metal weak moments that the real one lacks, so this one's may not be real."]}, "run_times": {"relaxation_and_ground_state": ["The learned potential PET-MAD, first guess at the structure, which DFT may not use (4 atoms): 10 s on 4 vCPUs (AMD EPYC).", "r²SCAN single point, 10 runs: from 8 s (4 atoms, 192 k-points, light settings) to 86 s (4 atoms, 160 k-points, spin-polarised, light settings) on 4 vCPUs, summing to 4.1 min.", "r²SCAN relaxation, 6 runs: from 9 s (4 atoms, 1,078 k-points, 5 steps) to 60 s (4 atoms, 1,078 k-points, spin-polarised, 4 steps) on 16 vCPUs, summing to 2.4 min.", "r²SCAN single point with band energies (4 atoms, 1,078 k-points, bands at 219 k-points, spin-polarised): 17 s on 16 vCPUs (AMD EPYC).", "Together these used 61 vCPU-minutes."]}}